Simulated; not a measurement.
{"reaction": "ZrCp(NMe2)3 → ZrCpH(NMe2)2 + MeN=CH2", "what": "β-Hydride elimination from NMe2 in (cyclopentadienyl)tris(dimethylamido)zirconium, in the gas", "ligands": {"Cp": "cyclopentadienyl", "NMe2": "dimethylamido"}, "about": "Each species is calculated as one uncharged molecule in vacuum, in its lowest form found, whatever its form in a real solid, liquid or vapour. Molecules are chosen to fill series, and some have never been made.", "series": ["β-Hydride elimination from NMe2 in MCp(NMe2)3, in the gas", "β-Hydride elimination from X in ZrCpX3, in the gas", "β-Hydride elimination from NMe2 in Zr(NMe2)3Z, in the gas"], "method": {"program": "The DFT code, in Gaussian basis sets, with all electrons and scalar relativity (X2C).", "structures": "Shapes, conformers and spins were searched with the learned potential OrbMol-v2. The lowest few of each spin were then relaxed in PBE0-D3(BJ), which also gave the harmonic vibrations. That used x2c-TZVPPall on C and H, and the energies' basis on other atoms.", "energies": "Single points on those structures, each with a search for lower electronic states, in x2c-TZVPPall (quadruple zeta from K on) with added diffuse functions, and with no counterpoise correction. Open shells are unrestricted, and so is a singlet where that lowers it. Each species has the spin that is lowest in ωB97M-V, which is the main method. ωB97M(2) is a double hybrid.", "CCSD(T)": "On restricted Hartree–Fock orbitals, in x2c-TZVPPall, plus MP2's change on going to x2c-QZVPPall with added diffuse functions. Hf to Hg instead have cc-pwCVTZ-PP and cc-pwCVQZ-PP, with core potentials. The valence is correlated, with any shells just under it, and the rest is frozen. It isn't extrapolated to a complete basis.", "thermal_terms": "An ideal gas at 1 bar, of rigid rotors with PBE0-D3(BJ)'s unscaled harmonic vibrations. The entropy of modes under about 100 cm⁻¹ is damped by Grimme's formula. Only one conformer counts, so entropies and free energies of floppy molecules are rough. All the methods share these terms, and the spin–orbit shift.", "charges_and_bond_orders": "Intrinsic charges and spin populations come from the DFT code's own form of intrinsic atomic orbitals, and bond orders are Wiberg–Mayer indices in similar orbitals.", "spin_orbit_coupling": "Its shift is that of self-consistent two-component PBE0, in a triple-zeta basis with spin–orbit core potentials on heavy atoms. A light degenerate radical has its first-order lowering instead, and a free F, Cl or Br atom has its hydride's shift plus that lowering (an atom's from the DFT code's built-in PBE atom)."}, "check_against_measurements": "This kind of step is unchecked, as the check had no such case. On 16 measured enthalpies of reductive elimination (of H2, CH4, SiH4 or a halogen, mostly from groups 13 and 14), ωB97M-V is off by a mean of 11 kJ/mol (3.7%), and passes the marks that were set beforehand.", "check_of_the_search": "Of 139 random reactions that were searched again, with 2.5 times the effort and other random starts, 0 of 263 species and 2 of 32 saddles came out over 4 kJ/mol lower. The largest fall in a barrier was 41 kJ/mol (13%). The reaction enthalpies moved by a mean of 0.1 kJ/mol (0.04%). That leaves out 1 whose repeat hadn't ended.", "products_less_reactants": {"enthalpy_at_298_K_kJ_per_mol": {"ωB97M-V": 176.2, "PBE0-D3(BJ)": 188.0, "r²SCAN-D4": 183.7, "ωB97M(2)": 179.6, "CCSD(T)": 177.3}, "agreement": "The 5 values agree on its sign. They span 12 kJ/mol, or 7% of ωB97M-V's.", "its_parts_kJ_per_mol": {"ωB97M-V electronic energy": 194.1, "spin–orbit shift": 0.0, "PBE0-D3(BJ) zero-point energy": -17.4, "heating to 298 K": -0.5}, "PBE0-D3(BJ)_entropy_at_298_K_J_per_mol_K": 169, "ωB97M-V_Gibbs_energy_at_1_bar_kJ_per_mol": {"298 K": 126, "500 K": 89, "700 K": 53}, "D3(BJ)_dispersion's_part_of_PBE0's_value_kJ_per_mol": 21.6}, "barrier": {"path": "One step, in the reactant's spin, in which a hydrogen moves from the ligand's β carbon to the centre, through a four-membered ring. No other mechanism was searched, and one may be faster.", "search": "It's the lowest found in 40 tries with the learned potential OrbMol-v2, refined in PBE0-D3(BJ). It was followed downhill to both sides in PBE0-D3(BJ) too.", "check_against_measurements": "This reaction counts as unchecked, as the check had too few cases like it. A check on 9 measured activation energies (of β-hydride elimination from alkyls of B, Al and Ga, and of the decay of SiH4, Si2H6 and GeH4) missed its marks, as only 5 gave a saddle in PBE0. With ωB97M-V added for such saddles, 9 of the same cases give one, and ωB97M-V is off by a mean of 10 kJ/mol (6.3%), and most on Si2H6, whose saddle lies under its products. Its changes between like molecules are 83% off, and too few are clear for a verdict.", "from_the_separate_reactants_to_the_saddle_without_tunnelling": {"enthalpy_at_298_K_kJ_per_mol": {"ωB97M-V": 181.8, "PBE0-D3(BJ)": 193.6, "r²SCAN-D4": 184.5, "ωB97M(2)": 184.4, "CCSD(T)": 181.4}, "agreement": "The 5 values agree on its sign. They span 12 kJ/mol, or 7% of ωB97M-V's.", "its_parts_kJ_per_mol": {"ωB97M-V electronic energy": 195.7, "spin–orbit shift": 0.0, "PBE0-D3(BJ) zero-point energy": -11.7, "heating to 298 K": -2.2}, "PBE0-D3(BJ)_entropy_at_298_K_J_per_mol_K": -16, "ωB97M-V_Gibbs_energy_at_1_bar_kJ_per_mol": {"298 K": 187, "500 K": 189, "700 K": 192}, "D3(BJ)_dispersion's_part_of_PBE0's_value_kJ_per_mol": -2.1}, "saddle_in_PBE0-D3(BJ)": {"imaginary_wavenumber_cm⁻¹": 138, "breaking": [{"bond": "C–H", "length_Å": 2.201, "order": 0.1}, {"bond": "Zr–N", "length_Å": 2.713, "order": 0.19}], "forming": [{"bond": "Zr–H", "length_Å": 1.941, "order": 0.63}], "moving_hydrogen's_intrinsic_charge_e": -0.35, "centre's_intrinsic_charge_e": 1.25, "atoms_Å": "Zr 0.000 0.000 0.000; C -1.141 2.214 0.330; C -0.790 1.797 1.632; C -1.533 0.643 1.936; C -2.357 0.353 0.822; C -2.119 1.325 -0.167; H -0.732 3.057 -0.203; H -0.051 2.255 2.270; H -1.482 0.088 2.859; H -3.046 -0.471 0.735; H -2.582 1.369 -1.140; C 2.807 0.295 -0.455; N 1.696 1.134 -0.055; C 2.169 2.436 0.319; H 3.346 0.721 -1.314; H 3.524 0.156 0.365; H 2.467 -0.702 -0.757; H 2.702 2.919 -0.513; H 2.875 2.383 1.161; H 1.350 3.090 0.610; C -1.066 -1.303 -2.686; N -0.071 -0.487 -2.030; C 0.676 0.236 -3.034; H -1.716 -0.696 -3.336; H -0.598 -2.061 -3.335; H -1.687 -1.825 -1.962; H 1.219 -0.451 -3.702; H 0.011 0.836 -3.675; H 1.399 0.913 -2.582; C 0.098 -2.851 0.252; N -1.114 -2.463 0.225; C -1.930 -2.856 1.351; H 0.746 -2.612 -0.590; H 0.504 -3.510 1.023; H 0.907 -1.102 1.316; H -1.628 -3.826 1.761; H -1.845 -2.114 2.150; H -2.977 -2.913 1.052"}}, "rates": {"method": "Transition-state theory for this one path, with no tunnelling or recrossing. It's capped where the step or its reverse would outrun the collisions of hard spheres 5 Å across. It's the forward rate alone, in the high-pressure limit, so a small molecule at a reactor's pressure can be far slower, and a surface far faster. The rates aren't checked against measurements, and an error of 10 kJ/mol changes one 8-fold at 300 °C. The methods share their entropies, whose error can be tenfold too, and isn't in the spread.", "200 °C": {"log10_of_the_rate_per_s": {"ωB97M-V": -7.9, "PBE0-D3(BJ)": -9.2, "r²SCAN-D4": -8.2, "ωB97M(2)": -8.1, "CCSD(T)": -7.8}, "spread_across_methods_in_powers_of_ten": 1.3, "in_ωB97M-V": {"set_by": "the saddle", "ΔH_kJ_per_mol": 181, "log10_of_the_prefactor_of_exp(−ΔH/RT)_per_s": 12.2}}, "300 °C": {"log10_of_the_rate_per_s": {"ωB97M-V": -4.2, "PBE0-D3(BJ)": -5.3, "r²SCAN-D4": -4.5, "ωB97M(2)": -4.5, "CCSD(T)": -4.2}, "spread_across_methods_in_powers_of_ten": 1.1, "in_ωB97M-V": {"set_by": "the saddle", "ΔH_kJ_per_mol": 181, "log10_of_the_prefactor_of_exp(−ΔH/RT)_per_s": 12.3}}, "400 °C": {"log10_of_the_rate_per_s": {"ωB97M-V": -1.7, "PBE0-D3(BJ)": -2.6, "r²SCAN-D4": -1.9, "ωB97M(2)": -1.9, "CCSD(T)": -1.7}, "spread_across_methods_in_powers_of_ten": 0.9, "in_ωB97M-V": {"set_by": "the saddle", "ΔH_kJ_per_mol": 181, "log10_of_the_prefactor_of_exp(−ΔH/RT)_per_s": 12.4}}}, "species": [{"species": "ZrCp(NMe2)3", "name": "(cyclopentadienyl)tris(dimethylamido)zirconium", "formula": "C11H23N3Zr", "spin": "singlet", "starts_relaxed": {"by the learned potential": 32, "by DFT, until clearly higher": 1}, "in_PBE0-D3(BJ)": {"bonds_to_the_centre": [{"ligand": "Cp", "count": 1, "binds": "by 5 of its 5 possible donor atoms", "distances_Å": {"Zr–C": [2.529, 2.553, 2.557, 2.573, 2.578]}, "sum_of_those_bonds'_orders": 1.01, "ligand's_intrinsic_charge_e": -0.39}, {"ligand": "NMe2", "count": 2, "distances_Å": {"Zr–N": 2.054}, "bond_order": 0.97, "relaxed_force_constant_N_per_m": 270, "ligand's_intrinsic_charge_e": -0.31}, {"ligand": "NMe2", "count": 1, "distances_Å": {"Zr–N": 2.066}, "bond_order": 0.9, "relaxed_force_constant_N_per_m": 258, "ligand's_intrinsic_charge_e": -0.36}], "angles_degrees": {"Cp–Zr–N": [110, 116, 117], "N–Zr–N": [103, 105]}, "centre's_charge_e": {"intrinsic": 1.36, "Bader": 2.33}, "dipole_moment_D": 0.27, "highest_filled_level_eV": -5.5, "orbital_gap_eV": 5.17, "zero_point_energy_kJ_per_mol": 861.6, "entropy_at_298_K_J_per_mol_K": 606, "strongest_harmonic_infrared_bands_[cm⁻¹,km/mol]": [[806, 142], [984, 352], [2950, 320], [2960, 352], [2995, 200]], "atoms_Å": "Zr 0.000 0.000 0.000; C -0.798 2.393 0.529; C -0.728 1.720 1.770; C -1.702 0.704 1.772; C -2.362 0.735 0.526; C -1.808 1.787 -0.238; H -0.174 3.217 0.218; H -0.046 1.941 2.578; H -1.893 0.008 2.575; H -3.157 0.077 0.209; H -2.100 2.060 -1.240; C 2.848 -0.035 -0.615; N 1.905 0.752 0.153; C 2.561 1.873 0.765; H 3.324 0.559 -1.409; H 3.650 -0.437 0.022; H 2.356 -0.885 -1.098; H 3.030 2.528 0.015; H 3.363 1.548 1.445; H 1.862 2.474 1.344; C -0.575 -1.759 -2.555; N -0.228 -0.481 -1.996; C -0.159 0.541 -3.007; H -1.562 -1.747 -3.045; H 0.153 -2.077 -3.318; H -0.594 -2.528 -1.781; H 0.575 0.290 -3.788; H -1.126 0.699 -3.513; H 0.148 1.500 -2.578; C 1.182 -2.395 1.651; N 0.077 -1.836 0.917; C -1.110 -2.639 1.051; H 1.436 -3.403 1.291; H 0.957 -2.485 2.725; H 2.070 -1.769 1.550; H -0.957 -3.654 0.656; H -1.427 -2.743 2.101; H -1.947 -2.205 0.496"}}, {"species": "ZrCpH(NMe2)2", "name": "(cyclopentadienyl)bis(dimethylamido)hydridozirconium", "formula": "C9H18N2Zr", "spin": "singlet", "starts_relaxed": {"by the learned potential": 32, "by DFT, until clearly higher": 2}, "in_PBE0-D3(BJ)": {"bonds_to_the_centre": [{"ligand": "Cp", "count": 1, "binds": "by 5 of its 5 possible donor atoms", "distances_Å": {"Zr–C": [2.504, 2.515, 2.515, 2.546, 2.558]}, "sum_of_those_bonds'_orders": 1.11, "ligand's_intrinsic_charge_e": -0.33}, {"ligand": "H", "count": 1, "distances_Å": {"Zr–H": 1.882}, "bond_order": 0.79, "relaxed_force_constant_N_per_m": 142, "ligand's_intrinsic_charge_e": -0.35}, {"ligand": "NMe2", "count": 1, "distances_Å": {"Zr–N": 2.051}, "bond_order": 0.98, "relaxed_force_constant_N_per_m": 272, "ligand's_intrinsic_charge_e": -0.3}, {"ligand": "NMe2", "count": 1, "distances_Å": {"Zr–N": 2.021}, "bond_order": 1.03, "relaxed_force_constant_N_per_m": 306, "ligand's_intrinsic_charge_e": -0.24}], "angles_degrees": {"Cp–Zr–H": [105], "Cp–Zr–N": [111, 121], "H–Zr–N": [104, 107], "N–Zr–N": [108]}, "centre's_charge_e": {"intrinsic": 1.23, "Bader": 2.21}, "dipole_moment_D": 1.97, "highest_filled_level_eV": -6.06, "orbital_gap_eV": 5.51, "zero_point_energy_kJ_per_mol": 665.0, "entropy_at_298_K_J_per_mol_K": 516, "strongest_harmonic_infrared_bands_[cm⁻¹,km/mol]": [[812, 166], [992, 130], [1584, 330], [2966, 263], [3005, 175]], "atoms_Å": "Zr 0.000 0.000 0.000; C -0.814 0.873 2.263; C -1.964 0.642 1.487; C -1.941 1.548 0.401; C -0.773 2.328 0.501; C -0.066 1.899 1.647; H -0.530 0.328 3.150; H -2.727 -0.095 1.677; H -2.685 1.614 -0.379; H -0.464 3.103 -0.183; H 0.875 2.298 1.994; H -1.209 -1.407 -0.316; C -0.275 1.084 -2.831; N 0.646 0.522 -1.875; C 1.999 0.542 -2.368; H -0.028 2.129 -3.075; H -0.272 0.519 -3.773; H -1.300 1.061 -2.452; H 2.103 -0.050 -3.289; H 2.330 1.565 -2.604; H 2.691 0.136 -1.628; C 1.960 -1.912 0.200; N 1.565 -0.781 1.011; C 2.347 -0.647 2.204; H 1.862 -2.863 0.738; H 2.993 -1.825 -0.163; H 1.315 -2.002 -0.692; H 2.273 -1.538 2.842; H 3.413 -0.504 1.974; H 2.013 0.213 2.785"}}, {"species": "MeN=CH2", "name": "N-methylmethanimine", "formula": "C2H5N", "smiles": "C=NC", "spin": "singlet"}], "run_times": ["search over shapes, conformers and spins, with the learned potential OrbMol-v2, 3 runs (8 to 38 atoms): 23 to 313 s each on 4 vCPUs (AMD EPYC, Intel Xeon).", "PBE0-D3(BJ) relaxations and vibrations, in the DFT code, 2 runs (30 to 38 atoms): 255 to 340 s each on 16 vCPUs (AMD EPYC).", "single points in four functionals, with PBE0's charges and bond orders, in the DFT code, 3 runs (30 to 38 atoms): 119 to 216 s each on 16 vCPUs (AMD EPYC).", "PBE0-D3(BJ) relaxations and vibrations, in the DFT code (8 atoms): 34 s on 4 vCPUs (AMD EPYC).", "single points in four functionals, with PBE0's charges and bond orders, in the DFT code (8 atoms): 23 s on 4 vCPUs (AMD EPYC).", "PBE0 single points without and with spin–orbit coupling, in the DFT code, 2 runs (38 atoms): 18 s each on 16 vCPUs (AMD EPYC).", "CCSD(T) in a triple-zeta basis, and MP2 in a quadruple-zeta one, in the DFT code, 3 runs (30 to 38 atoms): 60 to 111 s each on one H200.", "PBE0 single points without and with spin–orbit coupling, in the DFT code (30 atoms): 22 s on 8 vCPUs (AMD EPYC).", "PBE0 single points without and with spin–orbit coupling, in the DFT code (8 atoms): 4 s on 4 vCPUs (AMD EPYC).", "CCSD(T) in a triple-zeta basis, and MP2 in a quadruple-zeta one, in the DFT code (8 atoms): 6 s on 8 vCPUs (AMD EPYC).", "search for the saddle point, with the learned potential OrbMol-v2 (38 atoms): 1,802 s on 4 vCPUs (AMD EPYC).", "PBE0-D3(BJ) saddle search and vibrations, in the DFT code (38 atoms): 971 s on 16 vCPUs (AMD EPYC)."]}